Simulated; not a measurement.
{"formula": "ScIrPtGa", "space_group": "Pmmm", "property": "Mössbauer parameters", "of": {"nucleus": "193Ir"}, "method": {"name": "r²SCAN", "program": "dft", "known_error": "These runs use's own PAW data, which differ from the ground state's."}, "notes": ["Spin–orbit coupling is left out, which can move the gradients at and beside Ir and Pt. In our tests it moved some heavy elements' by next to nothing, and Bi's in Bi₂Se₃ by over half."], "values": {"sites": {"Ir": {"isomer_shift_mm_per_s": 0.0, "quadrupole_splitting_mm_per_s": 2.06, "Vzz_1e21_V_per_m2": 13.1, "asymmetry": 0.37, "Vzz_axis": "along a"}}}, "structure": {"cell": {"a": 3.613, "b": 4.128, "c": 4.155}, "sites": [["Sc", "1a", 0, 0, 0], ["Ir", "1f", 0.5, 0.5, 0], ["Pt", "1d", 0.5, 0, 0.5], ["Ga", "1g", 0, 0.5, 0.5]], "relaxed_in": "r²SCAN", "starting_structure": "a calculated one from the Alexandria database"}, "ground_state": {"method": "r²SCAN", "program": "dft", "energy_above_hull_meV_per_atom": 61, "magnetic_order": "none"}, "notes_on_the_results": {"notes": ["The parameters are for atoms at rest. Velocities are for the γ ray of 73 keV. The splitting has the sign of eQVzz, for the ground level's tabulated quadrupole moment Q of +751 mb (Stone, IAEA, INDC(NDS)-0833, 2021).", "By Löwdin's projections in the DFT code, Ir's d orbitals hold 8.11 electrons, and dxy + dx²−y² − (dxz + dyz)/2 − dz² is −0.07, with z along the axis of Vzz. These counts move charge from anions to cations, so they compare only between sites with like neighbours, and to about 0.03 electron. A positive imbalance makes Vzz more positive, but uneven p orbitals, which aren't counted, often outweigh it.", "The isomer shift is against Ir metal, from the density at the nucleus by a straight line that is fitted to the measured shifts of 7 sites. So few sites make the known error itself unsure, and five of them are complex ions, which we calculated in salts of our own choice."]}, "run_times": {"this_property": ["r²SCAN single point with electric field gradients (4 atoms, 15,884 k-points): 78 s on 4 vCPUs (Intel Xeon).", "r²SCAN single point with electric field gradients on a coarser k-mesh as a check (4 atoms, 6,272 k-points): 67 s on 4 vCPUs (Intel Xeon).", "r²SCAN single point (4 atoms, 3,168 k-points): 31 s on 4 vCPUs (AMD EPYC).", "Together these used 12 vCPU-minutes."]}}